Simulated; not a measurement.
{"formula": "AgCoO2", "space_group": "P6_3/mmc", "property": "spin–orbit splittings at the band edges", "method": {"name": "r²SCAN with spin–orbit coupling", "program": "dft", "known_error": "In our tests on 11 semiconductors with no atom heavier than tellurium, r²SCAN's split-off energies were typically 5% under the measured ones (in Carrier and Wei, arXiv:cond-mat/0403409), while its gaps are usually too narrow, and its spin splittings have had only one test against measurement (Sakano et al., arXiv:1205.3005)."}, "notes": ["The bands, and so the gap, were made self-consistent with spin–orbit coupling, with no atom moved.", "The crystal has an inversion, which with time reversal keeps every level twofold, so no band's spins are split.", "Coordinates of k are in the reciprocal axes of the conventional cell.", "The remaining notes are on the crystal's structure and ground state.", "r²SCAN+U puts Cu's and Ag's filled d levels too high, so such a compound's gap is typically 0.8 to 1.5 eV too narrow, and can close."], "structure": {"cell": {"a": 2.867, "c": 12.254}, "sites": [["Ag", "2c", "1/3", "2/3", 0.25], ["Co", "2a", 0, 0, 0], ["O", "4f", "1/3", "2/3", 0.0784]], "relaxed_in": "r²SCAN+U (U = 2.3 eV on Co)", "starting_structure": "a calculated one from the Materials Project"}, "values": {"r²SCAN_gap_without_the_coupling_eV": 1.11, "r²SCAN_gap_with_the_coupling_eV": 1.1, "valence_top_at": "near k = (0.29, 0.29, 0)", "conduction_bottom_at": "near k = (0.31, 0, 0)", "valence_spin_splitting_meV": 0, "valence_spin_splitting_coefficient_α_eV_Å": 0, "conduction_spin_splitting_meV": 0, "conduction_spin_splitting_coefficient_α_eV_Å": 0}, "ground_state": {"method": "r²SCAN+U", "program": "dft", "energy_above_hull_meV_per_atom": 0, "magnetic_order": "none"}, "notes_on_the_results": {"notes": ["Without the coupling, neither edge is a threefold level that lies clear of the other bands, so no split-off energy is given."]}, "run_times": {"this_property": ["r²SCAN single point, 2 runs (8 atoms): 4 s (128 k-points) and 6 s (507 k-points) on 4 vCPUs (AMD EPYC).", "r²SCAN single point with band energies, 2 runs (8 atoms, 128 k-points): 6 s (bands at 28 k-points) and 7 s (bands at 80 k-points) on 4 vCPUs.", "r²SCAN+SOC single point with band energies (8 atoms, 128 k-points, with a search for the band edges): 21 s on 16 vCPUs (AMD EPYC).", "Together these used 7.1 vCPU-minutes."]}}